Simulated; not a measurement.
{"step": "SiH2Br2* → SiH2Br* + Br*", "face": "Mo₅Si₃(110)", "about": "Part of a network of reactions for the thermal atomic layer deposition of Mo5Si3 on itself. The slab was cut from the crystal at rev-vdW-DF2's lattice (a = 9.661, c = 4.905 Å), and is 6.8 Å thick, with its lowest 39% of atoms held and Si outermost. In rev-vdW-DF2 it had the lowest surface energy of 18 endings of 3 low-index faces that aren't polar, each in its smallest cell, at chemical potentials midway between those of the film's equilibria with its two neighbouring solids. In rev-vdW-DF2's tests of this slab with Cl, CO and an adatom, a finer k-mesh than the energies' moved an energy of adsorption by up to 0.01 eV (0.7%), a wider cell (where the site was the same) by 0.010 eV (0.5%), and more held layers by 0.11 eV (5.8%), where the percentages are of those energies' mean size.", "method": "Plane-wave PAW DFT in our DFT code. rev-vdW-DF2 made the structures and vibrations, from starts that learned potentials proposed, and r²SCAN+rVV10, optB88-vdW and RPBE are single points on those structures. optB88-vdW is close kin to rev-vdW-DF2, so their agreement shows little, and RPBE has no dispersion, so it binds large fragments too weakly. A star marks what is adsorbed. Each fragment is alone in its cell on a clean face, where a film that grows is crowded and rough. Energies are electronic, with no zero-point energy unless they say so. The slab is Mo30Si24, with its lowest 21 atoms held, in a cell of 1.01 nm² by 22.5 Å, with a dipole correction. Its k-mesh is 2×2 shifted for structures and 3×3 for energies, which are extrapolated from a Gaussian smearing of 0.2 eV. Each energy had a search for lower electronic states. rev-vdW-DF2's also tested for a magnet, and the other methods have spin only where it found one. Wavenumbers are with the slab held still, so by the reduced mass the stretch of a bond to one of its atoms is too low, by up to about half where that atom is much the lighter. Reactants and products are each at their lowest found, and apart, from runs that aren't among those timed here. For a metal complex that any cycle doses, a whole silane, H2, O2, O3 and N2O, that is only among the forms in which it lands from the gas. Free molecules and solids were relaxed in rev-vdW-DF2 too, in cells and meshes of their own, and each method has one cutoff for them and the slab. Atoms count as bonded within 1.22 times the sum of their covalent radii plus 0.1 Å, and hollows of different stacking aren't told apart.", "search": "The learned potential PET-MAD began 18 scans and 40 guesses with the bonds half made, and refined the lowest, which it also tried at 24 other places. Another learned potential climbed from 32 copies of the lowest tops. DFT tried 3 of the lowest paths, and a lower one may exist. Moves between sites and conformers are taken to be faster than the step. One calculator jumped between all these structures, which is the likely cause of any warning on its trajectory's energy.", "known_errors": ["Against 15 barriers of small molecules on Ru, Rh, Ir and NiAl, derived from measurements (three are those of functionals that match molecular beams, one of them RPBE), the mean absolute error was 0.41 eV (46% of the mean size) in rev-vdW-DF2, 0.50 (55%) in r²SCAN+rVV10, 0.35 (39%) in optB88-vdW and 0.16 (18%) in RPBE. On average rev-vdW-DF2 put the 7 from the gas 0.56 eV (77%) too low, the 5 splittings on the surface 0.29 eV (31%) too low and the 3 recombinations 0.28 eV (22%) too high. In rev-vdW-DF2, 29 differences between them of over 0.2 eV (0.87 on average) were 58% off, and 86% had the right sign. So rev-vdW-DF2 missed our pass mark (0.2 eV and 25%, with differences under 50% off and 85% right in sign). RPBE met it. Trends between faces are barely tested. No measured case had a halogen, a precursor or a large ligand, or was on Mo or a silicide.", "A random 162 steps were searched again on PET-MAD alone, about three times as hard and from another seed. In rev-vdW-DF2 its top was over 0.1 eV lower (about 14% of a typical barrier) in 24, and that much higher in 11. Only 10 of the lower ones were converged saddles that lead to the products, and those were at most 0.5 eV lower.", "As a test of the program alone, VASP made r²SCAN+rVV10 single points on the same structures for 1099 steps of smaller fragments without spin. Its barriers differed from our DFT code's by a mean 0.004 eV (0.6% of their mean size), and by at most 0.03."], "outcome": "The top is a saddle that was converged on DFT's forces, with a negative curvature along its mode. DFT relaxations from its two sides gave the structures before and after it. Those could stop at 0.05 eV/Å, so either may be a shelf and no true minimum.", "top_above_the_reactants_eV": {"rev-vdW-DF2": 0.64, "r²SCAN+rVV10": 0.76, "optB88-vdW": 0.61, "RPBE": 0.7, "range": "0.15 eV, 22% of their mean size (0.15 eV without RPBE)"}, "top_above_the_free_molecule_eV": {"rev-vdW-DF2": -0.83, "r²SCAN+rVV10": -0.83, "optB88-vdW": -0.77, "RPBE": 0.22, "range": "1.05 eV, 158% of their mean size (0.06 eV without RPBE)", "signs": "differ, but only by RPBE's"}, "reaction_energy_eV": {"rev-vdW-DF2": -1.1, "r²SCAN+rVV10": -1.08, "optB88-vdW": -1.17, "RPBE": -0.99, "range": "0.18 eV, 17% of their mean size (0.09 eV without RPBE)", "signs": "agree"}, "rates": {"about": "By transition-state theory, at kT/h over the highest in free energy of the top and the two sides, with no tunnelling, diffusion or count of equivalent paths. Where two fragments meet, a constant is per site, and is to be multiplied by both coverages. The adsorbate's atoms vibrate harmonically on a rigid slab, with imaginary modes and those under 50 cm⁻¹ raised to that, which understates the entropy of what is loosely bound.", "°C": [200, 300, 400], "forward": {"rev-vdW-DF2_zero_point_change_to_the_top_eV": 0.01, "rev-vdW-DF2_prefactor_over_the_top_at_300_°C_per_s": "3.4e+12", "log10_rate_constant_per_s": {"rev-vdW-DF2": [5.5, 6.8, 7.6], "r²SCAN+rVV10": [4.3, 5.7, 6.8], "optB88-vdW": [5.8, 7.0, 7.9], "RPBE": [4.9, 6.3, 7.2], "range": [1.5, 1.3, 1.1], "range_without_RPBE": [1.5, 1.3, 1.1]}}, "backward": {"rev-vdW-DF2_zero_point_change_to_the_top_eV": -0.03, "rev-vdW-DF2_prefactor_over_the_top_at_300_°C_per_s": "5.4e+12", "log10_rate_constant_per_s": {"rev-vdW-DF2": [-5.5, -2.3, 0.0], "r²SCAN+rVV10": [-6.6, -3.2, -0.8], "optB88-vdW": [-6.0, -2.7, -0.4], "RPBE": [-5.0, -1.9, 0.3], "range": [1.6, 1.3, 1.1], "range_without_RPBE": [1.1, 0.9, 0.8]}}, "from_the_gas": {"about": "Of an ideal gas that is trapped at every collision, and then either leaves or takes this step, on 15 sites a nm².", "collisions_per_site_and_s_at_10_Pa": [5900.0, 5300.0, 4900.0], "log10_chance_per_collision": {"rev-vdW-DF2": [0.0, 0.0, 0.0], "r²SCAN+rVV10": [0.0, 0.0, 0.0], "optB88-vdW": [0.0, 0.0, 0.0], "RPBE": [-7.1, -6.5, -6.1], "range": [7.1, 6.5, 6.1], "range_without_RPBE": [0.0, 0.0, 0.0]}}}, "in_rev-vdW-DF2": {"apart": {"SiH2Br2*": "Si to 2 Mo; H to 1 Mo (×2)", "Br*": "Br to 2 Mo", "SiH2Br*": "Si to 2 Mo; H to 1 Mo"}, "along_the_path": {"before": {"eV_against_the_top_on_the_structures_mesh": -0.16, "parting_Br1–Si2_Å": 2.38, "bonded": "Br to 1 Mo; Si to 1 Mo and 1 Si; H to 1 Mo"}, "top": {"eV_against_the_top_on_the_structures_mesh": 0.0, "parting_Br1–Si2_Å": 2.9, "bonded": "Br to 1 Mo; Si to 1 Mo and 1 Si; H to 1 Mo"}, "after": {"eV_against_the_top_on_the_structures_mesh": -0.15, "parting_Br1–Si2_Å": 3.7, "bonded": "Br to 1 Mo and 1 Si; Si to 1 Mo and 1 Si; H to 1 Mo"}}, "at_the_top": {"bonds_to_the_slab_Å": {"Br1–Mo(s)": [2.71], "Si2–Si(s)": [2.4], "Si2–Mo(s)": [2.6], "H3–Mo(s)": [1.78]}, "own_bonds_Å": {"Br1–Si2": 2.9, "Si2–H3": 1.69, "Si2–H4": 1.49, "Si2–Br5": 2.24}, "bader_charge_e": -0.46, "bader_charges_e": {"Br1": -0.49, "Si2": 1.76, "H3": -0.49, "H4": -0.61, "Br5": -0.64}, "work_function_eV": {"clean": 4.92, "with_it": 5.2}, "d_band_centre_of_the_bonded_atoms_when_clean_eV": -0.32, "largest_move_of_a_slab_atom_Å": 0.19, "wavenumbers_cm-1": "116i 31 37 53 88 129 149 254 405 478 585 685 1094 1621 2121", "structure_Å": "Br1 0.00 0.00 1.83; Si2 2.33 1.70 1.49; H3 0.88 2.18 0.78; H4 2.98 0.40 1.85; Br5 1.96 2.87 3.37; Mo(s) -0.41 0.11 -0.84; Mo(s) 1.46 2.19 -0.90; Si(s) 3.85 2.90 0.09"}}, "doubts": ["Some of these results are doubtful; see the notes after them."], "notes_on_the_results": {"doubts": ["On PET-MAD the molecule broke as it landed in 15 of 112 tries, so it probably also has a faster way to split than this one."]}, "run_times": ["a search for a fragment's poses with the learned potential PET-MAD (59 atoms): 678 s on 16 vCPUs (Intel Xeon).", "a search for a step's saddles with the learned potential PET-MAD (59 atoms): 1,240 s on 16 vCPUs (AMD EPYC).", "rev-vdW-DF2 search for a saddle and its ends in our DFT code, with the learned potential PET-MAD choosing the steps, 2 runs (59 atoms): 244 to 470 s each on 16 vCPUs (AMD EPYC, Intel Xeon).", "rev-vdW-DF2 relaxation of a slab in our DFT code (54 atoms): 20 s on 16 vCPUs (AMD EPYC).", "rev-vdW-DF2 single point on a slab in our DFT code, with a search for lower electronic states, 3 runs (54 to 59 atoms): 14 to 227 s each on 16 vCPUs (AMD EPYC, Intel Xeon).", "r²SCAN+rVV10 single point on a slab in our DFT code, with a search for lower electronic states, 2 runs (54 to 59 atoms): 105 to 248 s each on 16 vCPUs (Intel Xeon).", "optB88-vdW single point on a slab in our DFT code, with a search for lower electronic states, 2 runs (54 to 59 atoms): 19 to 29 s each on 16 vCPUs (AMD EPYC).", "RPBE single point on a slab in our DFT code, with a search for lower electronic states, 2 runs (54 to 59 atoms): 16 to 72 s each on 16 vCPUs (AMD EPYC, Intel Xeon).", "searches for saddles and their ends with a learned potential, and not DFT (59 atoms): 18 s on one shared H100.", "rev-vdW-DF2 force constants of an adsorbate by finite differences in our DFT code (59 atoms): 293 s on 16 vCPUs (AMD EPYC)."]}